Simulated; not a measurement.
{"formula": "Ti5FeNi4", "space_group": "P4/mmm", "property": "vacancy", "of": {"defect": "Fe vacancy", "charge": 0}, "method": {"name": "r²SCAN supercell, relaxed in a fixed cell", "program": "dft", "known_error": "In 25 pure metals the vacancy's energy was 0.3 eV from the measured one on average and up to 1.1 eV off; no alloy or metallic compound was checked, and of magnetic compounds only two oxides, whose O vacancies were 0.3 and 0.9 eV too high."}, "notes": ["It is in an antiferromagnetic supercell of 160 atoms that repeats every 8.3 Å.", "In the compound the chemical potential of Fe is at most its element's, and wherever it is lower, the vacancy costs less by as much.", "The remaining notes are on the crystal's structure and ground state.", "r²SCAN puts the magnetic metals Cr, Fe and Co too low in energy beside many of their compounds, so one that has been made can seem unstable, most of all where that element is among its competing phases.", "r²SCAN can give a metal moments that are too large, or that the real one lacks, and can choose the wrong order."], "caution": "Some of these results are doubtful; see the notes after them.", "structure": {"cell": {"a": 2.926, "c": 15.609}, "sites": [["Ti", "1a", 0, 0, 0], ["Ti", "2g", 0, 0, 0.2023], ["Ti", "2g", 0, 0, 0.4048], ["Fe", "1d", 0.5, 0.5, 0.5], ["Ni", "2h", 0.5, 0.5, 0.0904], ["Ni", "2h", 0.5, 0.5, 0.3123]], "relaxed_in": "r²SCAN", "starting_structure": "a calculated one from the Alexandria database"}, "values": {"formation_energy_with_its_atom_put_in_its_element_eV": 1.02, "the_same_with_no_atom_moved_eV": 1.49, "element_as": "ferromagnetic bcc Fe (space group Im-3m)", "change_of_net_moment_muB": 1.6}, "ground_state": {"method": "r²SCAN", "program": "dft", "energy_above_hull_meV_per_atom": 49, "magnetic_order": "antiferromagnetic", "kind_of_order_is_decided_in_this_method": false}, "notes_on_the_results": {"notes": ["Another defect let the crystal relax to a form that is 6 meV per atom lower, so the crystal may be unstable, though in a metal so small a gain may come from the sampling of k-points.", "Relaxing moves the nearest atoms: 8 Ti by 0.07 Å inwards; 4 Fe by 0.02 Å outwards; 2 Ni by 0.26 Å outwards. The distances that shorten by 0.4 Å or more, to under 3.6 Å, are 4 Ni–Ni from 3.46 to 2.72 Å.", "The vacancy is set against the supercell relaxed without it, which lies 0.19 eV under the undistorted crystal. A learned potential (PET-OMat) finds the crystal itself ready to distort, as DFT does, so DFT started from the undistorted crystal. Other minima weren't looked for, and one may be lower.", "The remaining notes are on the crystal's structure and ground state.", "The magnetic order is undecided, since the lowest states are too close to rank with confidence."]}, "run_times": {"this_property": ["Choice of a supercell: 1 s on 16 vCPUs (AMD EPYC).", "The learned potential PET-OMat, relaxations of a supercell with a vacancy (159 atoms, 1 defect position): 2.5 min on 16 vCPUs (AMD EPYC).", "r²SCAN relaxation in a fixed cell, 2 runs (16 k-points, spin-polarised): 12 min (160 atoms, 5 steps) and 15 min (159 atoms, 12 steps) on 16 vCPUs.", "r²SCAN single point, 4 runs (spin-polarised): from 2.0 min (20 atoms, 512 k-points) to 16 min (159 atoms, 64 k-points) on 16 vCPUs, summing to 37 min.", "r²SCAN single point (20 atoms, 128 k-points, spin-polarised): 72 s on 4 vCPUs (Intel Xeon).", "Together these used 18 vCPU-hours.", "Its runs, timed or not, include those on the perfect crystal, but not any shared ones behind its element's energy."]}}